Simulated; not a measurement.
{"formula": "RbNdTeSe", "space_group": "R3m", "property": "effective masses", "method": {"name": "r²SCAN+rVV10 without spin–orbit coupling or phonons, as the bare bands' conductivity masses, averaged over each edge's carriers at 300 K", "program": "Our DFT code and BoltzTraP2 26.3.1", "known_error": "We have no test with 4f electrons in the core, and in our tests against HSE06 with spin–orbit coupling, r²SCAN's mean masses were 8% off for the electrons of 12 semiconductors and 13% off for the holes of nine, which were mostly too light."}, "notes": ["A carrier's mass is the harmonic mean over directions.", "The distance to the next band is the least at one k-point, among the states within 0.1 eV of the edge.", "Spin–orbit coupling on its heavy atoms can change the masses markedly.", "Real 4f levels, which are left out, can lie within the gap, and then take the place of a band edge.", "Spin–orbit coupling splits a degenerate valence top, and can make the holes' density-of-states mass lighter.", "Coordinates of k are in the reciprocal axes of the conventional cell.", "The remaining notes are on the crystal's structure and ground state.", "Nd is calculated as trivalent, with its 4f electrons held in the core, so their moment and levels are left out. Its PAW file is pslibrary's, regenerated with an added f projector that was set by agreement with VASP.", "The gap in r²SCAN+rVV10 is typically 20 to 30% too narrow, by our tests.", "With spin–orbit coupling a gap in r²SCAN+rVV10 is usually too narrow, so it needn't be nearer the real one than the gap without.", "The ground state's values with spin–orbit coupling are our DFT code's without it, plus the changes that VASP finds in r²SCAN, since our DFT code can't add it with our PAW files that hold 4f electrons in the core."], "caution": "The crystal's structure or ground state is in some doubt; see the notes after the results.", "values": {"electron_mass_mₑ": 0.52, "electron_masses_by_direction_mₑ": {"in the ab plane": 0.45, "along c": 0.74}, "electron_density_of_states_mass_mₑ": 1.4, "effective_density_of_conduction_states_at_300_K_per_cm3": 4e+19, "conduction_bottom_at": "zone-boundary point k = (0, 0.5, 1)", "distance_to_the_next_conduction_band_eV": 2.05, "hole_mass_mₑ": 0.64, "hole_masses_by_direction_mₑ": {"in the ab plane": 0.46, "along c": 3.1}, "hole_density_of_states_mass_mₑ": 1.3, "effective_density_of_valence_states_at_300_K_per_cm3": 3.7e+19, "valence_top_at": "Γ", "distance_to_the_next_valence_band_eV": 0.0}, "structure": {"cell": {"a": 4.463, "c": 24.607}, "sites": [["Rb", "3a", 0, 0, 0], ["Nd", "3a", 0, 0, 0.4901], ["Te", "3a", 0, 0, 0.2318], ["Se", "3a", 0, 0, 0.7613]], "relaxed_in": "r²SCAN+rVV10", "starting_structure": "a calculated one from the Open Quantum Materials Database"}, "ground_state": {"method": "r²SCAN+rVV10", "program": "our DFT code", "energy_above_hull_meV_per_atom": 12, "magnetic_order_without_4f_moments": "none"}, "notes_on_the_results": {"notes": ["Two bands meet at the valence top, to within 5 meV.", "The remaining notes are on the crystal's structure and ground state.", "The ground state's band edges weren't searched for again with spin–orbit coupling, so its gap with that may be too wide."]}, "run_times": {"this_property": ["Our DFT code, r²SCAN+rVV10 single point with band energies, 4 runs (4 atoms, 64 k-points): from 11 s (bands at 50 k-points) to 25 s (bands at 254 k-points) on 4 vCPUs (Intel Xeon), summing to 82 s.", "Our DFT code, r²SCAN+rVV10 single point with band energies, 2 runs (4 atoms, 64 k-points, bands at 320 k-points): 6 to 12 s each on 16 vCPUs.", "BoltzTraP2, band interpolation and Boltzmann transport (4 atoms, 3 bands, 714 irreducible k-points): 25 s on 4 vCPUs (AMD EPYC).", "Together these used 12 vCPU-minutes."]}}